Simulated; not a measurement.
{"formula": "Ca2Al2Sn2O9", "space_group": "Pbcn", "property": "point defect", "of": {"defect": "Li on Ca's site"}, "method": {"name": "DD-RSH-CAM supercell at one k-point, with the atoms held where r²SCAN left them after a search in PBEsol, and corrected for its size", "program": "VASP 6.6.1, with our DFT code for the band gap and the permittivities, and pydefect 0.10.1 for the correction", "known_error": "Four deep acceptors' levels were 0.4 to 1.2 eV deeper than measured."}, "notes": ["Charges from +1 to −1 were calculated, in a supercell of 120 atoms whose images lie 10.5 Å apart. There, at one mean-value k-point, away from Γ, VASP relaxed eleven defect structures with PBEsol, and then, with r²SCAN, the best at each charge that the defect held. A relaxation stops, often at its first step in the second functional, once it is predicted to gain under 4 meV more in the first or 8 meV in the second, and that gain is counted. One that runs out of steps may have up to 50 meV left. The size correction (after Kumagai and Oba) uses a static permittivity of 9.0 to 9.9 by axis.", "VASP then ran DD-RSH-CAM on four of the defect's structures and on the perfect cell, with the atoms held. Those are the states that were stable in r²SCAN or might become so, and the hybrid hasn't tested any other charge. The valence-band top is the perfect cell's highest level, moved by r²SCAN's step from its k-point to the true top, and the gap of 6.7 eV is DD-RSH-CAM's by our DFT code. These values leave out spin–orbit coupling, which hardly changes the ground state's gap. DD-RSH-CAM's share of exact exchange falls from 100% at short range to 30% at long range, which is the inverse of the crystal's electronic permittivity, and is half way between at 0.3 Å.", "This Li has no valence electron left to give once the defect's charge is −1, so at +1 the further holes are on the host's atoms. Only the nearest neighbours are listed, so longer bonds may be left out.", "The remaining notes are on the crystal's structure and ground state.", "The gap in r²SCAN is typically 20 to 30% too narrow, by our tests."], "caution": "Some of these results are doubtful; see the notes after them.", "structure": {"cell": {"a": 8.995, "b": 5.5, "c": 14.914}, "sites": [["Ca", "8d", 0.0669, 0.1376, 0.1459], ["Al", "8d", 0.1568, 0.3093, 0.5286], ["Sn", "8d", 0.1554, 0.3661, 0.834], ["O", "4c", 0, 0.4732, 0.25], ["O", "8d", 0.0146, 0.2279, 0.9259], ["O", "8d", 0.1618, 0.3089, 0.4095], ["O", "8d", 0.1674, 0.0353, 0.7723], ["O", "8d", 0.2271, 0.4199, 0.0717]], "relaxed_in": "r²SCAN", "starting_structure": "a measured one from the Crystallography Open Database"}, "values": {"host_band_gap_eV": 6.65, "stable_charges": [1, 0, -1], "further_charges_may_be_stable": true, "transition_levels": [{"charges": "+1/0", "above_valence_band_eV": 0.7, "below_conduction_band_eV": 5.95}, {"charges": "0/-1", "above_valence_band_eV": 2.69, "below_conduction_band_eV": 3.97}]}, "ground_state": {"method": "r²SCAN", "program": "our DFT code", "energy_above_hull_meV_per_atom": 0, "magnetic_order": "none"}, "notes_on_the_results": {"notes": ["As the Fermi level rises through the gap, the defect's charge goes from +1 to 0, then −1. (+1/0) lies 0.70 eV above the valence-band top and 5.95 eV below the conduction-band bottom. (0/−1) lies 2.69 eV above the valence-band top and 3.97 eV below the conduction-band bottom.", "Counting from the valence-band top, the study from r²SCAN's energies, in HSE06's gap of 4.8 eV, has (0/−1) at 1.66 eV. That puts (0/−1) 3.17 eV below HSE06's conduction-band bottom. That study's energy at a charge of 0 isn't plain r²SCAN's, whose self-interaction tends to spread a carrier. The trapped hole's energy is taken from its orbital, as calculated in the same structure without that carrier.", "At a charge of −1, it has 3 O at 2.09 Å, where Ca had 7 O at 2.30 to 2.61 Å (of which 4 O are now 2.71 to 3.24 Å away), and lies 0.6 Å off the site. At a charge of 0, with one unpaired electron and 85% of the atoms' spin on one O, it has 3 O at 2.03 to 2.09 Å, where Ca had 7 O at 2.30 to 2.61 Å (of which 4 O are now 2.67 to 3.29 Å away), and lies 0.8 Å off the site. At a charge of +1, it has 4 O at 2.07 to 2.43 Å, where Ca had 7 O at 2.30 to 2.61 Å (of which 3 O are now 2.99 to 3.51 Å away), and lies 0.7 Å off the site, and one O atom has moved 1.2 Å off its site, and two O have formed a bond of 1.53 Å.", "At a charge of +1, DD-RSH-CAM leaves a force of 1.6 eV/Å, net of any in the perfect cell, on an atom, so that state might gain up to some tenths of an eV by relaxing. With self-interaction taken out, the study in r²SCAN traps a hole 1.66 eV from the valence-band top, at a charge of 0. Methods can differ by half an eV or more on such a carrier, even on one structure.", "No starting structure put a second hole into the first one's distortion, so a state with two may lie lower than any here, which would deepen its level or add one.", "In the study in r²SCAN, the last hole at a charge of +1 is bound hardly more deeply, if at all, than one that traps itself in the perfect crystal, which gains 0.80 eV with its self-interaction avoided. So it may belong or pass to the host, and that charge may not be stable. In our tests on nine oxides of Zn, Cd or main-group metals, DD-RSH-CAM's gap was always wider than the measured one, by 0.7 eV on average. So this gap may be too wide, and levels may lie nearer one edge or both than is given."]}, "run_times": {"this_property": ["Our DFT code, r²SCAN DFPT permittivity and Born charges with their ground state (60 atoms, 12 k-points, further k-points of its own for the field's response): 5.0 min on 4 vCPUs (Intel Xeon Platinum 8488C).", "Our DFT code, RPA@r²SCAN dielectric matrix at one q-point with its ground state (60 atoms, 2 k-points, 3,078 empty bands, 100 eV screening cutoff): 4.1 min on 16 vCPUs (AMD EPYC).", "Our DFT code, DD-RSH-CAM single point (60 atoms, 8 k-points): 93 s on 32 vCPUs (AMD EPYC).", "Our DFT code, DD-RSH-CAM's screened stand-in single point with band energies (60 atoms, 8 k-points, bands at 1 k-point): 4.8 min on 32 vCPUs (Intel Xeon).", "Our DFT code, HSE06 single point with band energies (60 atoms, 8 k-points, bands at 1 k-point): 2.9 min on 32 vCPUs (Intel Xeon).", "Our DFT code, r²SCAN single point with band energies (60 atoms, 30 k-points, bands at 4 k-points): 17 s on 16 vCPUs (Intel Xeon).", "Our DFT code, r²SCAN DFPT Γ-point phonons, permittivity and Born charges with their ground state (60 atoms, 12 k-points, further k-points of its own for the field's response): 10 s on one H100 GPU.", "pydefect, finite-size charge corrections, 27 runs: 2 to 5 s each on 4 vCPUs (AMD EPYC), summing to 80 s.", "Its runs, timed or not, include those on the perfect crystal, and the semilocal search for the defect's structures."]}}